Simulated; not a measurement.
{"material": "amorphous SiO₂/largely crystalline HfO₂ with an oxide layer of 75% Yb and 25% Ti", "family": "dipole layers between amorphous silica and largely crystalline hafnia", "design": {"dopant": "Ti", "codopant": "Yb", "share": 75}, "added_cations_1e14_per_cm2": {"Ti": 1.81, "Yb": 5.44}, "method": "Learned potentials made this structure. NEP89 quenched the two films, and PET-MAD relaxed them, and then, with every mass set to 25 u, melted the middle of the stack at 5000 K, held it at 3200 K for 4.5 ps, cooled it to 1400 K in 9 ps and then to 100 K, and relaxed it. r²SCAN in VASP at 420 eV (PAW, Γ point, dipole correction) then relaxed it for up to 12 steps, towards 0.12 eV/Å. Atoms tagged 0 stayed where the potentials put them, and those tagged 2 moved as one body. A threshold shift is the vacuum step of a blank, which is the same stack with a layer of HfO₂, less this stack's. The learned potential is poor for open 4f shells, so it melted Lu in place of Yb, and only the DFT relaxation tells the two apart. There Yb is trivalent, with its 4f electrons held in the core, so their levels are left out of the gap. Our DFT code has no PAW file of Eu, Gd or Yb with 4f in the core, so VASP calculated these cells. The undoped ones are our DFT code's.", "check_against_measurements": "This method missed its check: for six elements, differences between mean shifts were 0.32 V off, where 0.25 was allowed and predicting no change gives 0.44. That supports a large change's direction, and not its size. The other quantities are unchecked. Measured with Ti alone, in other stacks: about +0.25 V for 1 nm of its oxide (Maeng et al., Applied Physics Letters 96, 082905, 2010). No measured shift was compared for Yb.", "limits": "There is no silicon channel, gate metal or fixed charge, and the layer was put at the interface by hand. The potentials have no explicit long-range electrostatics. PET-MAD's energies favour large dipoles more than r²SCAN's do, so it probably exaggerates differences between layers. The slab's free faces can set its gap. The melt's height is fixed by an assumed volume for each oxide, which the added thickness mostly repeats.", "note": "This is one small glass. Its step scatters from glass to glass by 0.6 to 1.2 V, depending on the layer, so only the mean of many is a prediction. A state's shares are of its weight inside VASP's PAW spheres, and another division would give other shares.", "zero_of_the_shifts": "The blank only adds HfO₂ to HfO₂, which should shift nothing, yet its vacuum step lies 0.26 ± 0.05 V from that of the stack with no layer, for an unknown cause. So the zero of these shifts is unsure by about that much, and those from the blank were mostly more negative than the measured ones. This layer's mean shift is negative from the blank and positive from the stack with no layer, so the calculation doesn't show which way it moves a threshold.", "threshold_shift_of_all_cells_V": {"mean": -0.137, "standard_error": 0.068, "cells": 126, "mean_from_the_stack_with_no_layer": 0.123}, "r2SCAN": {"vacuum_step_hafnia_less_silica_eV": -0.404, "slab_gap_eV": 2.573, "highest_filled_state_shares": {"O": 0.94, "Si": 0.0, "Hf": 0.06, "Yb": 0.0, "Ti": 0.0}, "lowest_empty_state_shares": {"O": 0.08, "Si": 0.01, "Hf": 0.03, "Yb": 0.01, "Ti": 0.88}, "threshold_shift_V": -0.826, "largest_force_left_eV_per_angstrom": 0.277, "dopants": {"Ti": {"effective_coordination_number": 4.31, "oxygen_bond_angstrom": 1.873, "share_of_its_oxygens_on_Si": 0.22, "share_of_its_oxygens_on_Hf": 0.89}, "Yb": {"effective_coordination_number": 4.73, "oxygen_bond_angstrom": 2.158, "share_of_its_oxygens_on_Si": 0.36, "share_of_its_oxygens_on_Hf": 0.68}}, "Si_O_Si_bridges": 43, "oxygens_on_one_Si": 10, "O_O_bonds": 0}, "structure_from_the_learned_potentials": {"cell_angstrom": [10.5, 10.5, 29.0], "elements": "O Si O O Si Si O O O O O Si O Si O Si O O Si O O O O Si Si O Si O Si O Si O O O Si Si O O Si O O O Si O Si O Si Si Si O O O Si Si O O O Si O O O O O O O Si O O O O O O O O O Hf Hf O O O O O O O O Hf O O O O O O O Hf O O O O O O Hf Hf O O O O Hf O Hf Hf O O O Hf Hf O O O O Hf O O O Hf O Hf O O O Hf Hf Hf O Hf O Hf O Hf Hf Hf Hf O O Hf O Yb Yb Ti Ti O O O Yb Yb O Yb O O Yb O O O O O O", "tags": "100000110010011000101101101111001010101110010001001100001110001000001010212211122222122112221212211112211111122111121221112122222222221111221111111111111111111111111", "positions_angstrom": [[8.31, 9.564, 9.576], [5.124, 1.172, 6.168], [5.323, 3.706, 8.506], [8.865, 1.651, 5.871], [7.66, 2.62, 6.39], [10.136, 1.412, 6.841], [9.163, 5.867, 12.309], [4.049, 0.347, 10.374], [8.237, 4.099, 6.137], [4.528, 6.225, 8.512], [5.137, 1.801, 12.485], [8.641, 9.618, 7.998], [7.549, 8.554, 5.146], [6.206, 2.775, 13.347], [6.73, 4.294, 12.962], [0.167, 6.698, 8.532], [8.772, 8.165, 7.296], [3.753, 8.69, 8.973], [2.988, 10.043, 9.387], [9.89, 0.076, 7.719], [8.738, 3.602, 10.028], [6.404, 10.053, 11.488], [0.75, 8.021, 7.736], [1.351, 9.29, 11.85], [0.602, 1.614, 11.717], [2.434, 0.303, 8.032], [7.199, 8.917, 10.556], [8.117, 8.017, 11.563], [2.177, 3.729, 10.945], [3.313, 4.244, 9.908], [5.025, 7.752, 8.557], [9.002, 6.321, 5.328], [6.224, 1.797, 10.205], [10.246, 2.674, 7.87], [9.568, 7.2, 11.482], [6.013, 2.256, 8.703], [3.703, 5.071, 14.711], [3.163, 4.462, 7.109], [10.096, 2.954, 9.489], [2.393, 4.474, 12.397], [7.581, 1.91, 13.205], [3.552, 1.296, 5.788], [1.809, 5.321, 6.806], [10.367, 2.658, 12.673], [9.44, 5.14, 6.356], [1.423, 5.681, 8.359], [2.34, 0.419, 6.422], [2.299, 4.67, 14.011], [8.935, 7.883, 5.687], [7.305, 10.165, 7.273], [1.731, 9.565, 10.292], [0.243, 8.086, 12.151], [4.047, 4.688, 8.501], [1.264, 8.144, 6.187], [5.156, 1.198, 7.806], [0.493, 4.634, 6.086], [6.165, 8.009, 9.708], [5.361, 0.841, 11.176], [10.341, 1.527, 10.26], [9.471, 5.82, 7.833], [0.996, 1.225, 6.016], [10.416, 8.448, 5.283], [2.578, 8.872, 12.766], [2.024, 6.709, 5.94], [6.22, 2.295, 5.678], [6.49, 9.203, 6.225], [7.465, 2.416, 7.994], [5.609, 8.139, 7.081], [10.102, 7.015, 9.982], [2.268, 9.375, 5.899], [0.757, 3.951, 10.167], [5.518, 10.246, 5.49], [4.365, 4.987, 23.804], [3.615, 8.267, 15.679], [6.85, 10.236, 22.036], [8.325, 3.236, 23.423], [4.859, 5.07, 16.392], [0.135, 8.562, 15.14], [6.597, 4.676, 17.462], [1.6, 3.233, 22.037], [4.367, 8.485, 23.8], [6.847, 3.237, 22.04], [9.572, 3.245, 21.836], [4.368, 1.486, 23.801], [6.363, 1.589, 17.556], [5.735, 4.987, 22.331], [4.325, 10.238, 21.843], [5.1, 9.51, 17.608], [1.212, 5.863, 14.299], [1.6, 6.733, 22.04], [1.925, 1.481, 23.851], [9.62, 1.488, 23.789], [1.248, 8.709, 17.708], [0.486, 4.983, 22.322], [8.252, 3.181, 19.175], [7.179, 8.487, 23.852], [1.924, 4.981, 23.852], [5.531, 1.642, 20.126], [8.214, 7.317, 19.19], [0.424, 1.678, 20.133], [10.196, 3.339, 19.297], [0.489, 8.482, 22.32], [4.321, 6.738, 21.845], [2.756, 7.111, 19.381], [0.247, 8.445, 20.139], [0.703, 0.917, 15.127], [0.307, 5.086, 16.14], [0.587, 5.004, 20.074], [0.007, 9.993, 16.413], [0.49, 1.482, 22.319], [7.18, 1.485, 23.85], [9.358, 9.898, 18.238], [8.956, 5.691, 15.39], [5.091, 10.255, 19.621], [7.375, 10.317, 17.322], [1.925, 8.484, 23.851], [6.89, 8.389, 13.979], [6.849, 6.736, 22.041], [1.602, 10.234, 22.034], [0.752, 6.698, 18.928], [9.832, 5.676, 17.877], [6.084, 0.052, 15.387], [9.618, 4.988, 23.796], [6.312, 3.226, 18.929], [9.62, 8.484, 23.792], [8.326, 6.734, 23.424], [4.32, 3.241, 21.846], [9.572, 6.737, 21.835], [7.178, 4.986, 23.854], [3.07, 3.232, 23.43], [8.326, 10.234, 23.421], [5.737, 1.485, 22.329], [9.576, 10.237, 21.835], [3.072, 10.232, 23.427], [3.182, 9.873, 19.159], [5.681, 8.448, 15.595], [3.339, 1.288, 15.95], [3.225, 8.361, 17.687], [3.072, 6.732, 23.43], [5.738, 8.486, 22.329], [8.689, 8.96, 19.922], [6.111, 6.37, 15.446], [5.595, 4.883, 20.074], [4.641, 6.595, 19.796], [0.571, 0.126, 12.35], [1.166, 10.321, 19.406], [8.725, 3.711, 12.055], [5.007, 1.79, 16.202], [1.584, 1.966, 16.174], [0.401, 3.335, 17.327], [7.316, 8.378, 16.759], [2.134, 2.143, 11.355], [7.9, 6.339, 17.288], [7.579, 6.269, 13.867], [1.59, 3.598, 15.049], [1.897, 7.847, 14.435], [4.497, 3.28, 17.321], [5.514, 8.329, 20.214], [7.71, 10.408, 13.973], [4.609, 6.639, 17.707], [7.153, 10.131, 19.328], [8.686, 0.2, 15.812], [5.581, 2.909, 14.854], [1.671, 6.218, 17.102], [1.174, 0.831, 17.57]]}, "structure_after_r2SCAN": {"cell_angstrom": [10.5, 10.5, 29.0], "elements": "O Si O O Si Si O O O O O Si O Si O Si O O Si O O O O Si Si O Si O Si O Si O O O Si Si O O Si O O O Si O Si O Si Si Si O O O Si Si O O O Si O O O O O O O Si O O O O O O O O O Hf Hf O O O O O O O O Hf O O O O O O O Hf O O O O O O Hf Hf O O O O Hf O Hf Hf O O O Hf Hf O O O O Hf O O O Hf O Hf O O O Hf Hf Hf O Hf O Hf O Hf Hf Hf Hf O O Hf O Yb Yb Ti Ti O O O Yb Yb O Yb O O Yb O O O O O O", "tags": "100000110010011000101101101111001010101110010001001100001110001000001010212211122222122112221212211112211111122111121221112122222222221111221111111111111111111111111", "positions_angstrom": [[8.281, 9.594, 9.569], [5.124, 1.172, 6.168], [5.323, 3.706, 8.506], [8.865, 1.651, 5.871], [7.66, 2.62, 6.39], [10.136, 1.412, 6.841], [9.016, 5.823, 12.227], [3.988, 0.326, 10.362], [8.237, 4.099, 6.137], [4.528, 6.225, 8.512], [5.051, 1.713, 12.488], [8.641, 9.618, 7.998], [7.549, 8.554, 5.146], [6.106, 2.687, 13.366], [6.6, 4.187, 12.92], [0.167, 6.698, 8.532], [8.772, 8.165, 7.296], [3.753, 8.69, 8.973], [2.951, 10.017, 9.372], [9.89, 0.076, 7.719], [8.709, 3.519, 10.072], [6.35, 10.032, 11.461], [0.75, 8.021, 7.736], [1.356, 9.215, 11.791], [0.594, 1.533, 11.664], [2.434, 0.303, 8.032], [7.185, 8.918, 10.542], [8.138, 8.098, 11.577], [2.139, 3.675, 10.886], [3.297, 4.236, 9.894], [5.025, 7.752, 8.557], [9.002, 6.321, 5.328], [6.177, 1.781, 10.207], [10.246, 2.674, 7.87], [9.513, 7.161, 11.474], [6.013, 2.256, 8.703], [3.456, 4.85, 14.652], [3.163, 4.462, 7.109], [10.064, 2.902, 9.491], [2.262, 4.395, 12.345], [7.475, 1.813, 13.247], [3.552, 1.296, 5.788], [1.809, 5.321, 6.806], [10.345, 2.586, 12.602], [9.44, 5.14, 6.356], [1.423, 5.681, 8.359], [2.34, 0.419, 6.422], [2.06, 4.434, 13.969], [8.935, 7.883, 5.687], [7.305, 10.165, 7.273], [1.678, 9.491, 10.221], [0.266, 7.971, 12.134], [4.047, 4.688, 8.501], [1.264, 8.144, 6.187], [5.156, 1.198, 7.806], [0.493, 4.634, 6.086], [6.172, 7.986, 9.703], [5.294, 0.815, 11.153], [10.331, 1.453, 10.21], [9.471, 5.82, 7.833], [0.996, 1.225, 6.016], [10.416, 8.448, 5.283], [2.583, 8.756, 12.677], [2.024, 6.709, 5.94], [6.22, 2.295, 5.678], [6.49, 9.203, 6.225], [7.465, 2.416, 7.994], [5.609, 8.139, 7.081], [10.049, 7.02, 9.962], [2.268, 9.375, 5.899], [0.736, 3.904, 10.095], [5.518, 10.246, 5.49], [3.965, 4.487, 23.592], [3.294, 7.873, 15.516], [6.45, 9.736, 21.824], [7.924, 2.736, 23.211], [4.698, 4.687, 16.241], [-0.059, 8.346, 14.918], [6.37, 4.323, 17.386], [1.2, 2.733, 21.825], [3.967, 7.985, 23.588], [6.447, 2.737, 21.828], [9.172, 2.745, 21.624], [3.968, 0.986, 23.589], [6.042, 1.206, 17.412], [5.335, 4.487, 22.119], [3.925, 9.738, 21.632], [4.758, 9.074, 17.388], [0.923, 5.583, 14.236], [1.2, 6.233, 21.828], [1.525, 0.981, 23.639], [9.22, 0.988, 23.577], [0.905, 8.337, 17.53], [0.086, 4.484, 22.11], [7.906, 2.671, 18.995], [6.779, 7.987, 23.64], [1.524, 4.481, 23.64], [5.163, 1.168, 19.933], [7.785, 7.001, 19.064], [0.029, 1.161, 19.96], [9.826, 2.834, 19.184], [0.089, 7.982, 22.108], [3.921, 6.238, 21.633], [2.43, 6.672, 19.258], [-0.119, 7.99, 19.949], [0.358, 0.709, 15.028], [0.028, 4.781, 16.061], [0.208, 4.509, 19.912], [-0.26, 9.693, 16.259], [0.09, 0.982, 22.107], [6.78, 0.985, 23.638], [9.059, 9.569, 18.067], [8.709, 5.396, 15.259], [4.752, 9.785, 19.394], [7.126, 10.0, 17.146], [1.525, 7.984, 23.639], [6.562, 8.166, 13.849], [6.449, 6.236, 21.829], [1.202, 9.734, 21.822], [0.449, 6.249, 18.879], [9.526, 5.421, 17.734], [5.771, -0.203, 15.246], [9.218, 4.488, 23.584], [5.96, 2.805, 18.79], [9.22, 7.985, 23.58], [7.926, 6.234, 23.212], [3.92, 2.742, 21.634], [9.172, 6.237, 21.623], [6.778, 4.486, 23.642], [2.67, 2.732, 23.218], [7.926, 9.735, 23.209], [5.337, 0.986, 22.117], [9.175, 9.737, 21.623], [2.672, 9.732, 23.215], [2.86, 9.365, 18.961], [5.343, 8.166, 15.476], [3.061, 1.028, 15.746], [2.838, 7.86, 17.504], [2.672, 6.232, 23.218], [5.338, 7.987, 22.117], [8.341, 8.638, 19.737], [5.886, 6.1, 15.353], [5.222, 4.41, 19.917], [4.312, 6.139, 19.611], [0.597, 0.051, 12.296], [0.871, 9.845, 19.238], [8.65, 3.615, 12.099], [4.732, 1.494, 16.048], [1.297, 1.689, 16.1], [0.085, 3.002, 17.228], [7.025, 8.09, 16.579], [2.114, 2.083, 11.278], [7.591, 6.042, 17.163], [7.357, 6.128, 13.791], [1.37, 3.332, 14.977], [1.66, 7.562, 14.171], [4.236, 2.94, 17.227], [5.144, 7.881, 20.017], [7.361, 10.191, 13.836], [4.282, 6.2, 17.55], [6.805, 9.73, 19.115], [8.414, -0.15, 15.628], [5.42, 2.81, 14.845], [1.4, 5.862, 17.038], [0.944, 0.465, 17.442]]}, "run_times": ["melt and quench of 2 cells with the learned potential PET-MAD, 64 runs (165 atoms): 2,220 to 6,643 s each on 4 vCPUs (AMD EPYC, Intel Xeon).", "r²SCAN relaxation in VASP, 127 runs (165 atoms): 1,233 to 15,288 s each on 16 vCPUs (AMD EPYC, Intel Xeon).", "HSE06 single point in VASP, 4 runs (165 atoms): 1,239 to 1,842 s each on 16 vCPUs (AMD EPYC, Intel Xeon)."]}